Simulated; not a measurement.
{"film": "amorphous In₂O₃", "atoms_in_a_cell": {"In": 72, "O": 108}, "method": "Plane-wave PAW calculations in our DFT code, on periodic amorphous cells of about 72 metal atoms, which a learned potential quenched and r²SCAN relaxed. The other methods are single points there, and the nuclei are at rest. DD-PBE0 has 1/ε∞ of exact exchange, and HISS is a double range-separated hybrid. DD-RSH-CAM has Thomas and Fermi's range here, counting the d shells, which isn't fitted to ε(q) as the published method's is. In the gaps that share is 0.243 and that range 1.27 Å⁻¹, while for ε∞ DD-PBE0's share is 1.11 over r²SCAN's ε∞ of the cell. The structures are from the one k-point (¼, ¼, ¼), and the levels and masses from a 2×2×2 mesh that includes Γ. Permittivities are by perturbation theory, with the field on a shifted 2×2×2 mesh. The middle of the smooth cutoff is at 540 eV, or 510 in the hybrids and 570 in TASK, and the ageing's trials were at 330.", "film's_making": "The film is modelled by 7 cubic, periodic and stoichiometric cells of 180 atoms, with no surface and no hydrogen of their own. A learned potential cooled each from a melt, at 30 K/ps from 1,900 to 700 K, at no pressure. Most compositions were cooled more slowly, but those like this one then tend to crystallise. 5 more of this film's cells were dropped for beginning to crystallise. r²SCAN relaxed the cells to zero pressure, though a cube keeps a shear stress of about 1 GPa, and aged them: it put a vacancy (neutral, and +2) or a proton at each O, or a hydride beside each metal atom, relaxed, undid that and relaxed again, and kept any form that was over 0.04 eV lower with no O–O or metal–metal bond. A wider search can still find lower ones. A sputtered or ALD film isn't made so, and its structure may differ.", "definitions": "The gap is from the highest filled level to the lowest empty one. The former is a localised tail state, so it isn't a Tauc gap. An edge's zero is the electrostatic potential within 0.5 Å of the O nuclei, less the free atom's, as a mean. It depends on the PAW datasets, so only changes between films in one method mean anything. Those aren't band offsets, since the zero moves with O's neighbours, as a core level does. The mass is the mean of three at the conduction band's minimum, with no carriers. The ions' part is harmonic and at fixed strain, and one soft mode can raise it greatly, so a film's is its cells' median. A metal atom is bonded to each O within 2.65 Å for In, 2.4 for Ga and 2.5 for Zn. The number of atoms that a state is spread over is the inverse of the sum of their shares' squares. Bragg strength is the mean of the three largest |⟨exp(ik·r)⟩|², and crystal-like atoms are counted by Steinhardt's q₆, each for the more ordered of the cations and the anions. A cell that passed 0.35 or 25% was dropped.", "known_errors": "In one cell of InGaZnO₄, Γ alone gave gaps within 0.05 eV (1.1%) of this mesh's in r²SCAN, TASK, HSE06, PBE0, DD-RSH-CAM and G₀W₀, and finer meshes raised r²SCAN's ε∞ by 0.4%. G₀W₀'s gap there, at Γ, was 21% wider from HSE06 than from r²SCAN. Before any ageing, eight cells of InGaZnO₄ that were three times as large had mean gaps at Γ 11 ± 4% narrower in r²SCAN and 7 ± 2% in HSE06 than eight of this size (with standard errors). So the gap isn't converged in size, probably since a larger cell holds a deeper tail state. In r²SCAN those cells were 1.3 ± 0.8% denser, and their mean bonds 0.1 to 0.2% longer. For ten cells drawn at random across the films, r²SCAN in VASP (at 600 eV, with its own PAW datasets) gave gaps at Γ 1.2 to 2.7% narrower than our DFT code's, and pressures of 0.8 to 1.1 GPa, which our DFT code's stiffnesses turn into 0.8 to 1.2% more volume. With harder datasets, at 750 eV and Γ alone, one of them had −0.6 GPa.", "lab_check": "Against measured films, r²SCAN's densities of InGaZnO₄, In₂O₃ and Ga₂O₃ were 2.3% off and the peaks of six bond lengths 0.9% (root mean squares), within our bars of 5 and 2%. Ten measured gaps, of eight compositions from In:Ga:Zn 1:0:1 to Ga₂O₃, were compared with the nearest of ours. On average HSE06's were 21% too narrow, which misses our bar of 15%, r²SCAN's 56%, TASK's 25% and those of G₀W₀ on r²SCAN 6%, while HISS's were 8% too wide, DD-PBE0's 9% and DD-RSH-CAM's 34%. A measured gap is an extrapolated onset, which leaves out the tail states that set these. HSE06's changes with composition were off by 18% of the measured changes (0.14 eV), within our bar of 50%. With no bar set, for InGaZnO₄ and Ga₂O₃ the root of DD-PBE0's ε∞ was 3 to 5% under the refractive index at 620 to 980 nm, and that ε∞ with the ions' part was 1 and 10% over the static permittivity. The masses and edges weren't checked.", "cell": 1, "structure_in_r²SCAN": {"cube's_side_Å": 13.4625, "positions_Å": ["In 0.291 10.766 6.243", "In 0.237 10.406 9.826", "In 0.054 0.412 10.955", "In 3.217 2.575 10.421", "In 11.104 5.169 12.701", "In 4.751 0.229 2.784", "In 2.478 5.755 13.176", "In 11.506 4.994 7.653", "In 5.736 11.513 7.243", "In 3.151 6.016 8.921", "In 10.693 1.981 5.663", "In 8.221 6.506 9.353", "In 11.389 10.583 12.247", "In 2.027 13.360 8.078", "In 10.748 11.519 4.371", "In 11.677 2.907 2.469", "In 10.775 2.470 9.799", "In 7.086 11.661 3.633", "In 2.627 8.205 1.905", "In 5.371 3.249 0.044", "In 12.406 0.107 0.847", "In 10.795 8.383 1.266", "In 6.907 13.393 0.431", "In 3.663 0.371 13.149", "In 0.079 4.378 4.817", "In 6.572 1.528 5.489", "In 8.043 8.277 12.128", "In 6.343 8.381 3.540", "In 10.107 5.493 4.360", "In 9.366 2.634 13.183", "In 1.926 1.741 2.925", "In 6.304 5.008 4.419", "In 6.748 8.825 6.521", "In 2.115 11.866 2.279", "In 5.799 8.663 9.627", "In 5.200 0.670 8.353", "In 6.500 11.290 11.361", "In 0.364 4.745 10.547", "In 12.934 6.077 1.811", "In 0.175 2.536 8.102", "In 3.840 9.771 4.565", "In 3.203 8.516 11.551", "In 7.803 2.912 2.684", "In 2.785 4.773 2.971", "In 5.488 4.002 8.033", "In 0.684 7.226 7.608", "In 0.519 7.664 4.399", "In 9.779 13.094 11.566", "In 8.597 3.776 7.263", "In 2.799 12.938 5.253", "In 0.674 2.929 0.266", "In 12.942 0.065 4.552", "In 9.083 10.508 9.011", "In 7.490 2.731 10.425", "In 5.662 5.389 11.059", "In 11.168 8.511 6.827", "In 11.731 13.083 8.115", "In 9.550 8.647 4.091", "In 8.352 10.642 0.825", "In 8.712 12.899 6.620", "In 12.899 10.179 2.351", "In 3.431 6.596 5.665", "In 3.279 2.984 5.899", "In 2.896 9.652 7.955", "In 11.226 7.546 10.014", "In 9.666 0.428 2.330", "In 4.893 10.311 0.738", "In 0.031 7.903 12.417", "In 5.343 6.695 0.831", "In 3.753 12.108 10.490", "In 1.266 11.363 12.802", "In 8.180 5.798 1.616", "O 8.594 1.374 11.664", "O 2.589 7.944 4.115", "O 7.299 7.109 0.274", "O 5.366 1.271 0.921", "O 11.363 0.567 10.417", "O 9.637 7.135 2.542", "O 1.082 7.144 0.711", "O 3.930 12.810 7.040", "O 2.928 0.323 1.628", "O 5.730 2.300 9.444", "O 1.976 1.908 7.162", "O 8.843 12.351 4.627", "O 12.300 9.054 10.964", "O 7.691 10.637 7.382", "O 12.646 8.001 2.852", "O 8.004 12.219 12.562", "O 6.681 13.390 6.940", "O 4.168 4.953 4.516", "O 1.505 9.851 2.569", "O 0.051 1.167 12.812", "O 12.662 11.126 8.052", "O 10.674 10.024 2.682", "O 6.755 3.771 12.024", "O 10.708 7.176 5.291", "O 12.455 9.518 0.303", "O 3.829 2.295 12.356", "O 10.936 12.429 13.236", "O 10.290 4.096 6.001", "O 9.569 4.524 0.655", "O 8.360 12.393 1.881", "O 7.757 9.784 2.774", "O 9.585 9.335 13.241", "O 1.147 8.885 8.816", "O 1.853 3.347 4.379", "O 12.256 3.875 9.327", "O 6.263 6.476 2.783", "O 12.511 4.227 0.773", "O 11.258 13.213 5.849", "O 5.890 10.589 5.170", "O 0.922 12.816 6.285", "O 2.238 11.412 9.121", "O 6.681 9.910 13.151", "O 6.953 7.645 8.182", "O 1.360 4.255 12.334", "O 10.247 9.931 5.620", "O 4.971 9.668 7.897", "O 10.503 3.507 11.643", "O 9.488 7.028 11.033", "O 6.266 2.941 4.027", "O 4.107 4.419 9.907", "O 7.542 9.751 10.398", "O 13.239 8.708 6.141", "O 8.333 4.826 3.579", "O 3.441 6.219 1.646", "O 6.612 4.191 1.433", "O 12.417 6.177 11.255", "O 8.628 1.687 6.200", "O 2.424 10.396 6.034", "O 1.166 2.732 10.051", "O 9.755 2.216 3.472", "O 5.046 2.256 6.796", "O 3.608 1.274 4.347", "O 12.447 2.175 4.489", "O 5.146 12.649 12.244", "O 10.097 8.736 8.607", "O 4.545 10.066 10.900", "O 3.762 4.856 7.145", "O 4.566 5.284 12.878", "O 5.648 12.251 9.412", "O 1.169 5.614 8.881", "O 6.945 4.768 9.388", "O 8.152 1.558 1.130", "O 6.858 4.536 6.440", "O 13.153 11.769 11.361", "O 4.602 9.188 2.567", "O 0.013 1.787 1.961", "O 0.914 5.680 3.241", "O 10.062 11.194 10.753", "O 1.302 13.320 3.674", "O 11.498 13.045 2.895", "O 1.423 9.599 11.760", "O 4.015 8.335 0.079", "O 8.899 2.579 8.945", "O 13.079 4.042 6.744", "O 5.049 8.016 5.307", "O 11.856 4.800 3.452", "O 1.829 6.898 11.553", "O 9.736 12.437 8.298", "O 2.229 12.972 11.783", "O 0.265 11.927 1.135", "O 0.174 0.381 8.904", "O 6.764 7.150 10.918", "O 9.582 5.384 8.296", "O 7.811 7.929 4.979", "O 3.666 11.792 3.743", "O 11.726 6.868 0.250", "O 6.455 0.176 3.911", "O 12.092 6.967 8.120", "O 3.057 11.226 0.470", "O 11.543 1.753 7.715", "O 2.915 7.549 7.440", "O 1.100 6.191 5.792", "O 2.439 3.320 1.516", "O 10.864 1.632 0.939", "O 4.251 7.289 10.147", "O 5.760 12.006 1.729", "O 3.411 0.656 9.538", "O 12.876 11.184 4.343"], "greatest_shear_stress_from_being_held_cubic_GPa": 1.7}, "network_in_r²SCAN": {"percent_of_atoms_by_their_number_of_bonds": {"In": {"4": 1, "5": 49, "6": 49, "7": 1}, "O": {"3": 33, "4": 67}}, "bonds'_quartiles_Å": {"In–O": [2.109, 2.162, 2.225]}, "percent_of_linked_polyhedra_that_share": {"a corner": 69, "an edge": 30, "a face": 1}, "radius_of_a_cell's_widest_void_to_the_nuclei_Å": 2.5, "Bragg_strength": 0.17, "percent_of_crystal-like_atoms": 1, "mean_Bader_charges_e": {"In": 1.93, "O": -1.29}}, "edge_states_in_HSE06": {"highest_filled": {"atoms_that_it_is_spread_over": 6, "percent_on": {"In": 6, "O": 94}}, "lowest_empty": {"atoms_that_it_is_spread_over": 172, "percent_on": {"In": 47, "O": 53}}}, "warnings_on_these_values": ["permittivities: soft_polar_mode"], "values": {"gap, in eV": {"r²SCAN": 1.18, "TASK": 2.11, "HSE06": 2.13, "HISS": 3.08, "DD-PBE0": 2.75, "DD-RSH-CAM": 3.47, "G₀W₀ on r²SCAN": 2.28}, "valence edge against a reference at the O atoms, in eV": {"r²SCAN": -10.6, "TASK": -11.17, "HSE06": -11.32, "HISS": -12.37, "DD-PBE0": -11.68, "DD-RSH-CAM": -12.42}, "conduction edge against a reference at the O atoms, in eV": {"r²SCAN": -9.42, "TASK": -9.06, "HSE06": -9.19, "HISS": -9.29, "DD-PBE0": -8.93, "DD-RSH-CAM": -8.96}, "electron's effective mass, in m₀": {"r²SCAN": 0.189, "TASK": 0.236, "HSE06": 0.211}, "optical permittivity ε∞": {"r²SCAN": 4.5, "DD-PBE0": 4.11}, "ions' part of the static permittivity": {"r²SCAN": 12.9}, "density, in g/cm³": {"r²SCAN": 6.8}, "mean In–O bond, in Å": {"r²SCAN": 2.18}, "mean number of bonds of In": {"r²SCAN": 5.5}, "mean number of bonds of O": {"r²SCAN": 3.67}}, "ageing_in_r²SCAN": {"trials": 396, "of_which_lowered_the_cell": 0, "lower_forms_taken": 0, "each_cell's_fall_in_energy_eV": [0.0], "like_trials_afterwards_at_random_sites": 24, "falls_of_over_0.04_eV_in_those": []}, "note_on_the_runs": "A run of the ageing, or of its test, holds dozens to hundreds of relaxations, of which only the longest gives the steps and atoms below. A figure in a warning there is one run's.", "run_times": ["anneals by molecular dynamics, and relaxations with a learned potential, and not DFT, 3 runs (180 atoms): 175 to 1,115 s each on one shared H100.", "r²SCAN relaxation of the atoms and the volume, in our DFT code (180 atoms): 9 s on one H200.", "r²SCAN relaxations that age the cell, in our DFT code, 2 runs (179 to 181 atoms): 111 to 1,210 s each on one H200.", "permittivities by perturbation theory, in r²SCAN and then DD-PBE0, in our DFT code (180 atoms): 195 s on one H200.", "single points in r²SCAN, TASK, HSE06, HISS, DD-PBE0, DD-RSH-CAM, with the search for lower states, in our DFT code (180 atoms): 226 s on one H200.", "G₀W₀ on r²SCAN, in our DFT code (180 atoms): 43 s on one H200.", "effective masses by perturbation theory, in r²SCAN, TASK and HSE06, in our DFT code (180 atoms): 25 s on one H200.", "r²SCAN relaxations that test the cell's ageing, in our DFT code (179 atoms): 91 s on one H200."]}